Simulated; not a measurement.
{"formula": "W2N3", "space_group": "P6_3/mmc", "property": "one free layer's structure and bands, and the energy to peel it off the crystal", "method": {"name": "r²SCAN+rVV10", "program": "dft", "known_error": "In our tests its exfoliation energies lay within the wide scatter of measurements for three crystals and 35% under the one measurement for a fourth, and of gapless layers only graphene has been compared, whose work function it put 0.3 eV too low."}, "notes": ["The layer's values leave out spin–orbit coupling.", "The shortest contact between the crystal's layers is N–N.", "The layer was relaxed with about 14 Å of vacuum between its images, keeping its symmetry, and wasn't tested for distortions or unstable vibrations. Its cell is converged to about 0.3% by its stress, with any steps made between relaxations in fixed cells.", "The space group and the ground state are the bulk crystal's, as are the sizes of the errors in the later notes, though their warnings about the method hold for the layer too.", "The remaining notes are on the crystal's structure and ground state.", "A real form can lie above another if it is made at high pressure or temperature. DFT can also misrank two forms, as r²SCAN puts rutile above anatase, and hcp Co above bcc."], "caution": "Some of these results are doubtful; see the notes after them.", "structure": {"free_layer": {"layer_group_in_its_standard_setting": "p-6m2", "cell": {"a": 2.889, "b": 2.889, "gamma": 120.0}, "columns": ["element", "x", "y", "height_Å"], "atoms": [["W", 0.3333, 0.6667, -1.459], ["W", 0.3333, 0.6667, 1.459], ["N", 0.0, 0.0, -2.569], ["N", 0.0, 0.0, 0.0], ["N", 0.0, 0.0, 2.569]], "relaxed_in": "r²SCAN+rVV10"}, "bulk_crystal": {"cell": {"a": 2.889, "c": 15.402}, "sites": [["W", "4f", "1/3", "2/3", 0.6553], ["N", "2c", "1/3", "2/3", 0.25], ["N", "4f", "1/3", "2/3", 0.0833]], "relaxed_in": "r²SCAN+rVV10", "starting_structure": "a calculated one from the Materials Project"}}, "values": {"exfoliation_energy_meV_per_Å2": 32.1, "exfoliation_energy_meV_per_atom": 46, "exfoliation_energy_from_a_better_stacking_meV_per_Å2": 39.3, "layer_band_gap_eV": 0.0, "layer_states_at_fermi_level_per_eV_per_atom": 0.36, "layer_work_function_eV": 7.22, "layer_magnetic_order": "none", "layer_thickness_between_outermost_nuclei_Å": 5.14, "layer_strain_when_freed_percent": 0.0, "layer_spacing_in_the_crystal_Å": 7.7, "shortest_contact_between_layers_Å": 3.06}, "ground_state": {"method": "r²SCAN+rVV10", "program": "dft", "energy_above_hull_meV_per_atom": 380, "magnetic_order": "none"}, "notes_on_the_results": {"notes": ["By an estimate from runs of rigid layers, the crystal would gain 7.2 meV/Å² by sliding its layers to another stacking.", "The remaining notes are on the crystal's structure and ground state.", "The crystal lies 380 meV per atom above another structure of this formula, one from the Materials Project in space group Cm."]}, "run_times": {"this_property": ["r²SCAN+rVV10 single point, 6 runs (10 atoms, 1,805 k-points): 4 to 28 s each on 16 vCPUs, summing to 1.7 min.", "r²SCAN+rVV10 single point, 4 runs (5 atoms, 361 k-points, cell with vacuum): from 4 s to 31 s (spin-polarised) on 4 vCPUs, summing to 54 s.", "r²SCAN+rVV10 relaxation in a fixed cell, 2 runs (5 atoms, 361 k-points, cell with vacuum): 11 s (3 steps) and 25 s (4 steps) on 4 vCPUs.", "r²SCAN+rVV10 single point with band energies (5 atoms, 361 k-points, bands at 183 k-points, cell with vacuum): 27 s on 4 vCPUs (Intel Xeon).", "Together these used 35 vCPU-minutes."]}}